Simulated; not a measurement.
{"formula": "Yb2Pt", "space_group": "Pnma", "property": "relaxed structure and formation energy", "method": {"name": "r²SCAN", "program": "dft", "known_error": "On alloys and other crystals with few anions or none in our tests, it missed measured formation enthalpies by 0.05 eV per atom and volumes by 1.5% on average. Its competing phases and elements may have used any of our builds. Put on one zero, their energies agreed within 0.13 meV per atom in nine of ten, but about one magnetic run in fifty ended in another state."}, "notes": ["A learned potential took the relaxation's first steps, and DFT finished it. No distortion of lower symmetry was looked for, except any that an order of spins or orbitals brings, so the crystal may be unstable against one.", "The hull is built from a list of measured and predicted phases of these elements, in the same method. Most of those were relaxed by a learned potential and then loosely by DFT, which in a few left the potential's cell as it was.", "In our tests the cohesive energies of 22 transition metals missed by 0.4 eV per atom on average, and a compound carries its elements' errors in proportion.", "The states at the Fermi level are averaged over about 0.1 eV.", "A label such as Yb1 counts that element's sites, in the structure's order.", "The formation energy is relative to fcc Yb and fcc Pt.", "Our list of phases has no other structure of this formula, so none was compared.", "r²SCAN binds trivalent Yb too weakly, by about 0.6 eV for each Yb atom beyond its usual error, and divalent YbCl₂ by 0.4, in our tests against measurement. It also puts Yb's filled 4f levels too high, which narrows the gap of a compound of divalent Yb or closes it."], "values": {"formation_energy_eV_per_atom": -0.994, "energy_above_hull_meV_per_atom": 0, "cohesive_energy_eV_per_atom": 4.24, "band_gap_eV": 0.0, "states_at_fermi_level_per_eV_per_atom": 0.68, "unenhanced_sommerfeld_coefficient_mJ_per_K2_per_mol_of_atoms": 1.61, "density_g_per_cm3": 12.29, "volume_Å3_per_atom": 24.37, "magnetic_order": "none", "formation_energy_with_spin_orbit_eV_per_atom": -1.001, "band_gap_with_spin_orbit_eV": 0.0, "states_at_fermi_level_with_spin_orbit_per_eV_per_atom": null, "dimensions_of_bonding": 3, "is_polar": false, "nearest_neighbours_Å": {"Yb–Pt": 2.86}, "neighbours": {"Yb1": "5 Pt (2 at 3.06, 1 at 3.10 and 2 at 3.33 Å) and 8 Yb at 3.43 to 3.72 Å", "Yb2": "4 Pt (2 at 2.86, 1 at 2.89 and 1 at 2.95 Å) and 8 Yb at 3.32 to 3.70 Å [distorted cuboctahedron]", "Pt": "9 Yb at 2.86 to 3.33 Å"}, "lowest_mixture_of_other_formulas": [{"formula": "Yb7Pt3", "space_group": "Pnma", "share_of_atoms": 0.556, "formation_energy_eV_per_atom": -0.92, "structure_is_by_analogy": true}, {"formula": "Yb5Pt3", "space_group": "P6_3/mcm", "share_of_atoms": 0.444, "formation_energy_eV_per_atom": -1.066, "structure_is_from": "the Materials Project"}], "energy_above_that_mixture_meV_per_atom": -9}, "structure": {"cell": {"a": 7.504, "b": 4.369, "c": 8.92}, "sites": [["Yb", "4c", 0.0236, 0.25, 0.1674], ["Yb", "4c", 0.1447, 0.25, 0.5694], ["Pt", "4c", 0.2555, 0.25, 0.8801]], "relaxed_in": "r²SCAN", "before_relaxation": {"source": "a calculated one from the Materials Project", "space_group": "Pnma", "cell": {"a": 7.568, "b": 4.407, "c": 8.915}, "sites": [["Yb", "4c", 0.0248, 0.25, 0.1661], ["Yb", "4c", 0.144, 0.25, 0.57], ["Pt", "4c", 0.2559, 0.25, 0.8813]]}}, "notes_on_the_results": {"notes": ["The values with spin–orbit coupling rest on a further run, with no atom moved. All the others leave it out. The states vary steeply with energy near the Fermi level, so their average can be far from the density at that level itself.", "The relaxed crystal is itself among the listed phases, one from the Materials Project, and the Materials Project or the COD lists a sample in its space group.", "No lower state came from starting with parallel spins."]}, "run_times": {"relaxation_and_ground_state": ["r²SCAN single point, 4 runs (12 atoms): from 19 s (108 k-points, light settings) to 33 s (108 k-points, spin-polarised, light settings) on 4 vCPUs (AMD EPYC), summing to 1.9 min.", "r²SCAN single point (12 atoms, 320 k-points): 14 s on 16 vCPUs (AMD EPYC).", "r²SCAN relaxation (12 atoms, 108 k-points, 7 steps): 17 s on 16 vCPUs (AMD EPYC).", "r²SCAN single point with band energies (12 atoms, 168 k-points, bands at 158 k-points): 24 s on 16 vCPUs (AMD EPYC).", "r²SCAN single point with density of states (12 atoms, 72 k-points, 576-point k-mesh for the density of states): 23 s on 16 vCPUs (AMD EPYC).", "r²SCAN+SOC single point with density of states (12 atoms, 72 k-points, 576-point k-mesh for the density of states): 66 s on 16 vCPUs (AMD EPYC).", "Together these used 46 vCPU-minutes."]}}